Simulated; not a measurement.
{"formula": "MoTe2", "space_group": "P6_3/mmc", "property": "a calculation that gave no result", "of": {"calculation": "the study of a defect in HSE06", "settings": {"put": "Re", "on": "Mo"}}, "method": {"name": "the study of a defect in HSE06, for the crystal as relaxed in r²SCAN+rVV10", "program": "VASP 6.6.1"}, "notes": ["The remaining notes are on the crystal's structure and ground state.", "Without spin–orbit coupling, a narrow gap in r²SCAN+rVV10 of a compound of Sb, Te, Hg or Tl can be too wide as well as too narrow."], "structure": {"cell": {"a": 3.542, "c": 14.18}, "sites": [["Mo", "2c", "1/3", "2/3", 0.25], ["Te", "4f", "1/3", "2/3", 0.6234]], "relaxed_in": "r²SCAN+rVV10", "starting_structure": "a measured one from the Crystallography Open Database"}, "ground_state": {"method": "r²SCAN+rVV10", "program": "our DFT code", "energy_above_hull_meV_per_atom": 0, "magnetic_order": "none"}, "notes_on_the_results": {"notes": ["Not enough of the hybrid's runs finished soundly to give an energy."]}, "run_times": {"this_calculation": ["Our DFT code, r²SCAN single point, 2 runs (6 atoms): 2 s (98 k-points) and 3 s (363 k-points) on 4 vCPUs (AMD EPYC).", "Our DFT code, r²SCAN single point with band energies, 3 runs (6 atoms): from 3 s (243 k-points, bands at 14 k-points) to 7 s (128 k-points, bands at 4 k-points) on 4 vCPUs (AMD EPYC), summing to 17 s.", "Our DFT code, HSE06 single point with band energies (6 atoms, 128 k-points, bands at 2 k-points): 30 s on 16 vCPUs (AMD EPYC).", "Our DFT code, HSE06 single point (6 atoms, 128 k-points): 29 s on 16 vCPUs (AMD EPYC).", "Our DFT code, r²SCAN DFPT Γ-point phonons, permittivity and Born charges with their ground state (6 atoms, 243 k-points, 400-point k-mesh for the field's response in a reduced basis): 2.6 min on 16 vCPUs (Intel Xeon).", "pydefect, finite-size charge corrections, 19 runs: 2 to 5 s each on 4 vCPUs, summing to 46 s."]}}